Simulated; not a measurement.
{"formula": "Sn3GeSe4", "space_group": "Pmn2_1", "property": "Mössbauer parameters", "of": {"nucleus": "119Sn"}, "method": {"name": "r²SCAN+rVV10", "program": "dft", "known_error": "In our tests its isomer shifts missed 27 measured ones by 0.12 mm/s on average, and its splittings were typically a quarter off, and too large for tin(II)."}, "notes": ["The parameters are for atoms at rest. Velocities are for the γ ray of 23.87 keV. The splitting has the sign of eQVzz, for the excited level's tabulated quadrupole moment Q of −132 mb (Stone, IAEA, INDC(NDS)-0833, 2021). A site's number counts its element's sites in the structure's order.", "The isomer shift is against CaSnO₃ or SnO₂, from the density at the nucleus by a straight line that is fitted to the measured shifts of 27 sites. How well it ranks similar crystals hasn't been tested.", "Spin–orbit coupling is left out, which can move the gradients at and beside Sn. In our tests it moved some heavy elements' by next to nothing, and Bi's in Bi₂Se₃ by over half.", "The remaining notes are on the crystal's structure and ground state.", "The ground state's two gaps alone don't show whether spin–orbit coupling has inverted the bands.", "With spin–orbit coupling a gap in r²SCAN+rVV10 is usually too narrow, unless the bands are inverted, so it needn't be nearer the real one than the gap without."], "caution": "The crystal's structure or ground state is in some doubt; see the notes after the results.", "structure": {"cell": {"a": 11.83, "b": 5.971, "c": 5.974}, "sites": [["Sn", "2a", 0, 0.2412, 0], ["Sn", "4b", 0.2498, 0.7526, 0.0022], ["Ge", "2a", 0, 0.7867, 0.4833], ["Se", "2a", 0, 0.2181, 0.5234], ["Se", "2a", 0, 0.7676, 0.0514], ["Se", "4b", 0.2446, 0.7547, 0.5251]], "relaxed_in": "r²SCAN+rVV10", "starting_structure": "a calculated one from the Alexandria database"}, "values": {"sites": {"Sn1": {"isomer_shift_mm_per_s": 3.64, "quadrupole_splitting_mm_per_s": 0.15, "Vzz_1e21_V_per_m2": -1.84, "asymmetry": 0.15, "Vzz_axis": "at 35° to its shortest bond (to Se)"}, "Sn2": {"isomer_shift_mm_per_s": 3.66, "quadrupole_splitting_mm_per_s": 0.17, "Vzz_1e21_V_per_m2": -1.88, "asymmetry": 0.74, "Vzz_axis": "at 12° to its shortest bond (to Se)"}}, "mean_isomer_shift_mm_per_s": 3.66}, "ground_state": {"method": "r²SCAN+rVV10", "program": "dft", "energy_above_hull_meV_per_atom": 55, "magnetic_order": "none"}, "notes_on_the_results": {"notes": ["By Löwdin's projections, Sn1's valence shell holds 1.87 s and 1.76 p electrons, of which the p orbital along the axis of Vzz holds 0.60 electrons, and the two across it 0.58 each on average; Sn2's valence shell holds 1.87 s and 1.76 p electrons, of which the p orbital along the axis of Vzz holds 0.60 electrons, and the two across it 0.58 each on average. These counts move charge from anions to cations, so they compare only between sites with like neighbours, and to about 0.03 electron. In our tests an imbalance of under 0.2 electron followed the gradient poorly. In a few test crystals an s electron was worth about +3.6 mm/s of shift, and a p electron −0.4.", "The remaining notes are on the crystal's structure and ground state.", "Another structure of this formula, one from OQMD in space group Pm, lies 41 meV per atom below the crystal.", "In r²SCAN+rVV10, a gap as narrow as this crystal's is often half the real one, or less."]}, "run_times": {"this_property": ["r²SCAN+rVV10 single point with electric field gradients (16 atoms, 100 k-points): 17 s on 16 vCPUs (AMD EPYC).", "r²SCAN+rVV10 single point (16 atoms, 100 k-points): 26 s on 16 vCPUs (AMD EPYC).", "Together these used 11 vCPU-minutes."]}}